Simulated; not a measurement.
{"formula": "Al5Ge", "space_group": "Cmmm", "property": "orbital make-up of the electronic states", "method": {"name": "r²SCAN, with Löwdin's projections of the states", "program": "our DFT code", "known_error": "In our tests on 61 crystals, our DFT code and VASP agreed within 0.05 eV on a centre and 1 point on a share nine times in ten, but another choice of orbitals often changes a share by 10 to 60% of itself, and typically moves a centre by 0.1 eV, or by 0.3 for an early metal's d and 0.7 for a metal's p."}, "notes": ["Our DFT code projects the states on free atoms' orbitals, made orthogonal by Löwdin's method, and our own script averages over energy, so counts and shares are approximate.", "A shell's centre is the mean energy of the middle 80% of its filled states, over all its element's atoms, and its marks are the means around their 10% and 90% points. Its count includes its share of the bonds, so a formally empty shell has one too.", "Energies are from the Fermi level, and states are counted down to −17 eV. A shell may have gaps between its marks, so its centre is a mean and needn't be a level. Weight in a distant band can pull a mark far out, and the centre too.", "Densities of states are of both spins, and are converged to about 5%, except beside narrow peaks and in dips. Those at the Fermi level are averaged over about 0.1 eV, so beside a steep edge they take in its tail.", "The rest of the states lies in shells that aren't named, such as most elements' outer s, or in no orbital, as between the atoms."], "values": {"filled_shells": {"Al 3p": {"electrons_per_atom": 2.0, "centre_eV": -4.73, "lower_mark_eV": -10.0, "upper_mark_eV": -0.9}, "Ge 4s": {"electrons_per_atom": 1.5, "centre_eV": -7.74, "lower_mark_eV": -11.8, "upper_mark_eV": -1.5}, "Ge 4p": {"electrons_per_atom": 2.7, "centre_eV": -4.3, "lower_mark_eV": -8.3, "upper_mark_eV": -1.0}}, "states_at_the_fermi_level_per_eV_per_atom": 0.37, "mean_states_per_eV_per_atom_in_ranges_from_the_fermi_level": {"−1.5 to 0 eV": 0.36, "−0.3 to 0 eV": 0.39, "0 to 0.3 eV": 0.37, "0 to 1.5 eV": 0.39}, "shares_at_the_fermi_level_percent": {"Al 3p": 51, "Ge 4p": 12, "Ge 4s": 5, "the rest": 32}, "states_at_the_fermi_level_per_eV_per_atom_of_its_element": {"Al 3p": 0.22, "Ge 4s": 0.1, "Ge 4p": 0.26}}, "structure": {"cell": {"a": 3.998, "b": 12.107, "c": 4.027}, "sites": [["Al", "2a", 0, 0, 0], ["Al", "4i", 0, 0.3309, 0], ["Al", "4j", 0, 0.1693, 0.5], ["Ge", "2c", 0.5, 0, 0.5]], "relaxed_in": "r²SCAN", "starting_structure": "a calculated one from the Alexandria database"}, "ground_state": {"method": "r²SCAN", "program": "our DFT code", "energy_above_hull_meV_per_atom": 105, "magnetic_order": "none"}, "notes_on_the_results": {"notes": ["Within 1.5 eV of the Fermi level the density of states, per eV and atom and averaged over about 0.1 eV, is highest (0.44) at the upper end of that range. Within 1.5 eV of the Fermi level it is lowest (0.33) at −1.05 eV."]}, "run_times": {"this_property": ["Our DFT code, r²SCAN single point with density of states (6 atoms, 9×9×9 k-mesh, 4,624-point k-mesh for the density of states): 12 s on 16 vCPUs (AMD EPYC)."]}}